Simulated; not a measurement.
{"material": "amorphous Si₀.₅Ti₀.₅O₁.₂₂N₀.₅₂ on GaN", "family": "amorphous insulators on GaN and silicon carbide", "design": {"channel": "GaN", "host": "Ti", "guest": "Si", "share": 0.5, "nitrogen": 0.3}, "what": "one cell of amorphous Si₀.₅Ti₀.₅O₁.₂₂N₀.₅₂", "formula": "Ti21N22O51Si21", "method": "Quenched from the melt with the learned potential PET-MAD, which also gave the vibrations, and relaxed with its cell in r²SCAN (our DFT code). The gap with vibrations is from one snapshot, so its difference from the gap at rest is noisy. A gap is at Γ. It passes over one filled level for every 20 anions, and up to as many empty ones that are spread over fewer than ten atoms. The optical permittivity is from r²SCAN in VASP.", "check_against_measurements": {"summary": "Barriers for holes were compared with 18 photoemission values from three groups, mostly of simple oxides on GaN. A change of insulator within one group's values was 0.63 eV off, against 1.03 eV for predicting no change, but among the metal oxides alone it was hardly better than predicting no change. Barriers for electrons failed the same check (1.6 eV off, no better than no change), and oxynitrides, the interface's own dipole and the other properties are unchecked.", "properties": {"barrier for holes": {"bar": "missed, with an error in a change of 0.63 eV, where 0.5 was allowed and predicting no change gives 1.03", "least_change_taken_as_resolved": "0.65 eV"}}, "failed": {"barrier for electrons": "an error in a change of 1.63 eV, against a bar of 0.50 and 1.60 for predicting no change"}}, "known_limit": "Against 12 measured cases on GaN and SiC, ten of this method's conduction edges were within about 0.8 eV, as often high as low. MgO's was about 3 eV too low, and that of an oxide of Al and Ti 1.5 eV too high. So a change in the barrier for electrons between insulators was no better than predicting none.", "caveats": ["By our own rule, a cell is partly crystallised if its cations' strongest Bragg peak is over half a perfect crystal's. Glassy ones have 0.15 to 0.4 of it, and some lie between.", "The hybrid's gaps of these glasses can miss those of real films by about 2 eV either way. Silica's is 9.9 eV against a measured 8.9 (Afanas'ev and Stesmans, 2000), and MgO's barriers on GaN are 2.3 eV for holes and 0.1 for electrons, against a measured 1.2 and 2.8 (Supardan and colleagues, 2019)."], "quench_ps": 13.8, "partly_crystallised": false, "density_g_cm3": 2.887, "optical_permittivity_zz": 3.933, "gap_ev": {"r2scan": 2.437, "hse06": 3.467, "dielectric_dependent_pbe0": 4.269, "dielectric_dependent_pbe0_with_vibrations": 4.423}, "cations": {"Si": {"anions_around": 4.0, "median_bond_angstrom": 1.652}, "Ti": {"anions_around": 4.905, "median_bond_angstrom": 1.937}}, "largest_force_left_ev_angstrom": 0.045, "structure_from_learned_potential": {"lattice_angstrom": [[11.628, 0.0, 0.0], [0.0, 11.628, 0.0], [0.0, 0.0, 11.628]], "sites_fractional": [["N", 0.7056, 0.982, 0.1336], ["Ti", 0.3731, 0.8399, 0.5722], ["Ti", 0.3037, 0.0322, 0.725], ["O", 0.8442, 0.9372, 0.4679], ["O", 0.3015, 0.147, 0.5825], ["N", 0.8714, 0.2238, 0.0844], ["O", 0.4768, 0.8694, 0.2174], ["Si", 0.7535, 0.6563, 0.37], ["O", 0.091, 0.5097, 0.4982], ["N", 0.2519, 0.2908, 0.3519], ["N", 0.1539, 0.1002, 0.7374], ["O", 0.2618, 0.484, 0.9233], ["O", 0.7091, 0.7458, 0.2692], ["O", 0.117, 0.7046, 0.4041], ["N", 0.3192, 0.9513, 0.8768], ["Ti", 0.0745, 0.9236, 0.6479], ["O", 0.272, 0.536, 0.3611], ["O", 0.9865, 0.3502, 0.8951], ["O", 0.5301, 0.5489, 0.1409], ["Ti", 0.3566, 0.9312, 0.2897], ["Ti", 0.1409, 0.164, 0.5838], ["Si", 0.9977, 0.7716, 0.4355], ["Ti", 0.7182, 0.5722, 0.1354], ["O", 0.6495, 0.1933, 0.0299], ["Si", 0.3361, 0.8078, 0.889], ["O", 0.3019, 0.6202, 0.1427], ["Si", 0.7517, 0.292, 0.0217], ["Si", 0.1358, 0.5687, 0.3803], ["Si", 0.1708, 0.2212, 0.2564], ["O", 0.0139, 0.8846, 0.3466], ["N", 0.406, 0.5246, 0.7515], ["O", 0.1643, 0.4741, 0.7207], ["O", 0.8729, 0.6027, 0.132], ["O", 0.6841, 0.0891, 0.6784], ["N", 0.5597, 0.3454, 0.6975], ["Si", 0.1462, 0.4207, 0.5912], ["O", 0.2372, 0.8962, 0.6498], ["O", 0.3695, 0.7636, 0.7572], ["O", 0.9927, 0.9591, 0.1378], ["Ti", 0.5876, 0.9752, 0.7138], ["N", 0.0834, 0.2909, 0.1608], ["Si", 0.2851, 0.4502, 0.7894], ["N", 0.0626, 0.3012, 0.5783], ["O", 0.3205, 0.3137, 0.7852], ["Si", 0.3818, 0.1909, 0.1221], ["N", 0.5011, 0.1291, 0.1861], ["N", 0.7023, 0.418, 0.0835], ["O", 0.7697, 0.3129, 0.8849], ["Ti", 0.9436, 0.045, 0.42], ["Si", 0.4178, 0.1112, 0.5154], ["Si", 0.5665, 0.3557, 0.553], ["Si", 0.031, 0.086, 0.8207], ["N", 0.4857, 0.2461, 0.4826], ["O", 0.4058, 0.3267, 0.1132], ["O", 0.8847, 0.6944, 0.4041], ["Ti", 0.557, 0.4761, 0.8068], ["O", 0.6407, 0.3071, 0.2821], ["Si", 0.6021, 0.0755, 0.0909], ["Ti", 0.2198, 0.6017, 0.0126], ["O", 0.2802, 0.3979, 0.5603], ["O", 0.6097, 0.8699, 0.8333], ["O", 0.4078, 0.0671, 0.382], ["O", 0.6511, 0.9022, 0.5893], ["N", 0.8584, 0.3675, 0.6772], ["O", 0.645, 0.0764, 0.4071], ["Ti", 0.8958, 0.3053, 0.5438], ["Si", 0.886, 0.3053, 0.8027], ["O", 0.0629, 0.1169, 0.9536], ["O", 0.0543, 0.541, 0.2702], ["O", 0.0091, 0.8038, 0.5703], ["O", 0.3694, 0.1559, 0.9869], ["O", 0.5248, 0.9987, 0.0017], ["Ti", 0.5546, 0.1726, 0.3379], ["O", 0.5182, 0.3744, 0.9163], ["Si", 0.5845, 0.7535, 0.912], ["O", 0.0742, 0.565, 0.0469], ["Ti", 0.347, 0.3801, 0.4188], ["N", 0.4637, 0.0991, 0.7915], ["O", 0.0504, 0.7458, 0.1725], ["Ti", 0.7308, 0.0256, 0.5352], ["O", 0.5122, 0.4821, 0.5099], ["O", 0.4827, 0.6566, 0.3584], ["O", 0.9236, 0.1684, 0.7848], ["Ti", 0.9407, 0.2481, 0.2546], ["N", 0.8663, 0.102, 0.2798], ["Ti", 0.4667, 0.2654, 0.8078], ["O", 0.4541, 0.4289, 0.2945], ["N", 0.4438, 0.9867, 0.6003], ["Si", 0.5355, 0.6216, 0.4834], ["N", 0.8749, 0.3436, 0.3646], ["Ti", 0.5431, 0.3951, 0.1542], ["O", 0.6717, 0.6553, 0.4835], ["O", 0.8584, 0.146, 0.5195], ["O", 0.2256, 0.7381, 0.9329], ["O", 0.34, 0.8503, 0.4214], ["O", 0.2659, 0.1423, 0.1844], ["Si", 0.4212, 0.0439, 0.921], ["Si", 0.4573, 0.6569, 0.7238], ["Ti", 0.6326, 0.8315, 0.1605], ["Si", 0.0735, 0.8758, 0.2151], ["O", 0.0684, 0.1561, 0.3318], ["Si", 0.7375, 0.3892, 0.3554], ["N", 0.0665, 0.0327, 0.5333], ["N", 0.4658, 0.6992, 0.5839], ["Ti", 0.8597, 0.0482, 0.1376], ["O", 0.4495, 0.7703, 0.9606], ["O", 0.2106, 0.9061, 0.2249], ["O", 0.6944, 0.3616, 0.4909], ["Ti", 0.023, 0.2564, 0.0159], ["Si", 0.0084, 0.6131, 0.1588], ["O", 0.9973, 0.9538, 0.7853], ["N", 0.658, 0.7297, 0.0389], ["Ti", 0.4033, 0.5739, 0.254], ["N", 0.7274, 0.5269, 0.3031], ["N", 0.5803, 0.6439, 0.8101]]}, "structure_after_r2scan": {"lattice_angstrom": [[11.493, -0.129, -0.152], [-0.129, 11.54, 0.169], [-0.152, 0.169, 11.8]], "sites_fractional": [["N", 0.6999, 0.976, 0.1392], ["Ti", 0.3748, 0.8427, 0.5684], ["Ti", 0.3034, 0.0264, 0.7238], ["O", 0.8401, 0.9361, 0.4714], ["O", 0.3014, 0.1485, 0.5849], ["N", 0.8699, 0.2203, 0.0852], ["O", 0.4722, 0.8621, 0.2145], ["Si", 0.7557, 0.6544, 0.3672], ["O", 0.0926, 0.5126, 0.4933], ["N", 0.252, 0.2931, 0.3526], ["N", 0.1536, 0.0979, 0.7367], ["O", 0.2589, 0.4718, 0.9213], ["O", 0.7111, 0.7458, 0.2659], ["O", 0.1246, 0.7102, 0.4017], ["N", 0.3166, 0.9441, 0.8734], ["Ti", 0.0722, 0.9227, 0.6473], ["O", 0.2763, 0.5405, 0.3614], ["O", 0.9826, 0.3483, 0.8978], ["O", 0.531, 0.5515, 0.1416], ["Ti", 0.3641, 0.9416, 0.2845], ["Ti", 0.14, 0.1685, 0.5866], ["Si", 0.0035, 0.7711, 0.4342], ["Ti", 0.72, 0.5763, 0.1318], ["O", 0.6419, 0.1923, 0.0446], ["Si", 0.3403, 0.8009, 0.8799], ["O", 0.3022, 0.6148, 0.1356], ["Si", 0.7471, 0.2906, 0.025], ["Si", 0.1405, 0.5739, 0.3782], ["Si", 0.169, 0.2243, 0.2575], ["O", 0.0138, 0.8883, 0.3473], ["N", 0.4086, 0.5289, 0.7558], ["O", 0.1663, 0.4788, 0.7148], ["O", 0.8748, 0.6063, 0.1324], ["O", 0.6847, 0.0943, 0.6763], ["N", 0.5636, 0.3544, 0.6944], ["Si", 0.1463, 0.4239, 0.5891], ["O", 0.2364, 0.8943, 0.6458], ["O", 0.3816, 0.7698, 0.75], ["O", 0.9925, 0.9708, 0.1434], ["Ti", 0.5891, 0.9797, 0.7196], ["N", 0.0822, 0.2936, 0.159], ["Si", 0.2856, 0.4503, 0.7886], ["N", 0.0576, 0.3038, 0.5805], ["O", 0.3185, 0.3132, 0.7792], ["Si", 0.3769, 0.182, 0.1238], ["N", 0.4896, 0.1086, 0.1934], ["N", 0.7016, 0.4181, 0.083], ["O", 0.764, 0.3038, 0.8884], ["Ti", 0.9396, 0.048, 0.4217], ["Si", 0.4167, 0.1157, 0.5195], ["Si", 0.5715, 0.3602, 0.5515], ["Si", 0.0312, 0.0823, 0.8209], ["N", 0.4892, 0.2486, 0.4858], ["O", 0.4143, 0.3172, 0.1139], ["O", 0.89, 0.6912, 0.4007], ["Ti", 0.5637, 0.4781, 0.8061], ["O", 0.6384, 0.3038, 0.2854], ["Si", 0.5939, 0.0689, 0.0985], ["Ti", 0.2202, 0.5926, 0.0052], ["O", 0.2792, 0.3961, 0.5591], ["O", 0.6176, 0.8765, 0.8416], ["O", 0.4033, 0.0758, 0.3877], ["O", 0.651, 0.8994, 0.6038], ["N", 0.8515, 0.3622, 0.6801], ["O", 0.6405, 0.0718, 0.412], ["Ti", 0.8886, 0.3057, 0.5488], ["Si", 0.8803, 0.2998, 0.8068], ["O", 0.0649, 0.1141, 0.9518], ["O", 0.0596, 0.546, 0.2674], ["O", 0.013, 0.8004, 0.5668], ["O", 0.3563, 0.1434, 0.9938], ["O", 0.5194, 0.9946, 0.0051], ["Ti", 0.5494, 0.1683, 0.3417], ["O", 0.5192, 0.3675, 0.9064], ["Si", 0.591, 0.7529, 0.9109], ["O", 0.0721, 0.5717, 0.0449], ["Ti", 0.3473, 0.3836, 0.4206], ["N", 0.4612, 0.0997, 0.7976], ["O", 0.051, 0.7549, 0.1711], ["Ti", 0.7295, 0.0211, 0.5399], ["O", 0.5146, 0.4854, 0.5059], ["O", 0.4849, 0.6613, 0.3547], ["O", 0.9214, 0.1647, 0.7872], ["Ti", 0.9382, 0.2513, 0.2532], ["N", 0.8572, 0.1047, 0.283], ["Ti", 0.4666, 0.2656, 0.797], ["O", 0.452, 0.4294, 0.294], ["N", 0.4452, 0.9909, 0.6044], ["Si", 0.5374, 0.6271, 0.4803], ["N", 0.8766, 0.3423, 0.3634], ["Ti", 0.5452, 0.3967, 0.161], ["O", 0.6768, 0.6571, 0.4795], ["O", 0.8564, 0.1456, 0.5219], ["O", 0.2288, 0.7228, 0.9139], ["O", 0.35, 0.8595, 0.42], ["O", 0.2601, 0.1432, 0.1905], ["Si", 0.4147, 0.0414, 0.9238], ["Si", 0.465, 0.6608, 0.7199], ["Ti", 0.6261, 0.8253, 0.1596], ["Si", 0.0738, 0.8831, 0.2188], ["O", 0.0642, 0.1591, 0.3316], ["Si", 0.7394, 0.3894, 0.3546], ["N", 0.0666, 0.0354, 0.5327], ["N", 0.469, 0.701, 0.5798], ["Ti", 0.8537, 0.0496, 0.1443], ["O", 0.4535, 0.7622, 0.9549], ["O", 0.2135, 0.9126, 0.2287], ["O", 0.6998, 0.3656, 0.4902], ["Ti", 0.0226, 0.2508, 0.0165], ["Si", 0.013, 0.6199, 0.1562], ["O", 0.9941, 0.9511, 0.781], ["N", 0.6616, 0.726, 0.0403], ["Ti", 0.4058, 0.5762, 0.2504], ["N", 0.7257, 0.5268, 0.3014], ["N", 0.5897, 0.6479, 0.8076]]}, "run_times": ["r²SCAN and HSE06 on the channel's crystal in our DFT code (4 atoms): 11 s on 16 vCPUs (Intel Xeon).", "melt, quench and vibrations of the glass with PET-MAD, 6 runs (115 atoms): 1,496 to 3,101 s each on 4 vCPUs (AMD EPYC).", "r²SCAN relaxation of the glass in our DFT code, 6 runs (115 atoms): 349 to 1,073 s each on 16 vCPUs (Intel Xeon).", "levels of the glass in our DFT code, once with HSE06 and twice with dielectric-dependent PBE0, 6 runs (115 atoms): 582 to 804 s each on 16 vCPUs (Intel Xeon).", "melt and quench of the insulator on the channel with PET-MAD, 10 runs (296 atoms): 568 to 1,846 s each on 16 vCPUs (AMD EPYC, Intel Xeon).", "r²SCAN relaxation of the stack in our DFT code, 10 runs (386 atoms): 430 to 943 s each on 16 vCPUs (Intel Xeon)."]}